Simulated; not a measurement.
{"formula": "MnSc2TeO8", "space_group": "Cmmm", "property": "phonon spectrum", "method": {"name": "harmonic phonons by finite displacements in r²SCAN+U", "program": "The DFT code for the forces and phonopy 4.13 for the interpolation, with our own scripts for the force constants and sums", "known_error": "In our tests of r²SCAN on magnetic insulators, mostly with a U, the highest optical frequency at Γ, without any longitudinal shift, was typically 1% from the measured one and at worst 35% (17 crystals), and the entropy, which lacks the spins' part, up to 22% too low (4)."}, "notes": ["The force constants are from frozen waves at 8 distinct wavevectors, on a superlattice that is at least 9 Å across.", "Its magnetic state has less symmetry than its space group, as has any distortion that comes with it, which can split modes, and where it makes two kinds of one named point, the softer is listed.", "The LO–TO splitting is from Born charges and ε∞ found by perturbation theory with PBEsol+U, on the crystal as relaxed in PBEsol+U, with a U of 3.9 eV on Mn, so the longitudinal modes and the highest frequency are less sure than the rest.", "The optical frequencies at Γ are without the shift of the longitudinal modes.", "On a superlattice under 10 Å across the displacements may be off by 5% or more, since it has few of the long waves on which they rest.", "The sums over the modes are given whether or not the crystal survives to each temperature, and leave out anharmonicity, thermal expansion and the spins' part.", "An instability between the calculated wavevectors could be missed, as could a weak one to a uniform strain.", "The Debye temperature is that of a Debye spectrum with the same mean frequency, and can lie far from the usual one, which rests on the sound waves.", "The dispersion's lines are in the reciprocal axes of the conventional cell, and run from Γ up to the wave that doubles the primitive cell. A point with * is interpolated, which is least sure for the lowest branches, and can make a real mode imaginary. At ζ = 0 the longitudinal modes have their shift for that direction. On a superlattice under 10 Å across, a low mode with * can be off by half or more, as one was in our test of HfVGe. The moments make some equivalent directions unlike. Each line is only one of those, and its indices don't say which.", "Wavevectors q are in the reciprocal axes of the conventional cell.", "The values leave out spin–orbit coupling.", "The remaining notes are on the crystal's structure and ground state.", "In our tests on oxides, the gap in r²SCAN with a U missed measured ones by 0.5 eV on average, and was about as often too wide as too narrow.", "r²SCAN+U can choose the wrong magnetic order, or give one to a crystal that really has none."], "values": {"has_imaginary_modes": false, "highest_frequency_cm-1": 836, "optical_frequencies_at_gamma_cm-1": [119, 166, 184, 198, 198, 242, 273, 281, 286, 298, 303, 326, 327, 360, 392, 408, 428, 431, 444, 452, 464, 472, 497, 509, 536, 555, 591, 594, 659, 679, 690, 697, 782], "highest_longitudinal_frequency_at_gamma_cm-1": 826, "frequencies_at_zone_boundary_cm-1": {"q = (0, 0, 1/2)": [87, 119, 124, 155, 178, 204, 207, 233, 242, 257, 260, 272, 291, 315, 332, 349, 372, 372, 392, 392, 418, 460, 469, 476, 500, 505, 518, 564, 583, 620, 652, 664, 677, 711, 727, 762], "q = (1, 0, 0)": [91, 101, 109, 130, 151, 190, 204, 205, 232, 250, 265, 283, 301, 304, 306, 347, 362, 379, 396, 432, 450, 456, 458, 479, 480, 503, 515, 517, 538, 558, 606, 676, 686, 709, 731, 799], "q = (1, 0, 1/2)": [98, 136, 155, 169, 196, 216, 218, 221, 224, 230, 247, 285, 322, 332, 338, 339, 343, 345, 404, 410, 445, 445, 474, 484, 484, 493, 512, 526, 531, 567, 596, 674, 703, 724, 733, 767], "q = (1/2, 1/2, 0)": [123, 147, 153, 164, 171, 172, 179, 201, 237, 251, 267, 279, 296, 310, 313, 329, 371, 394, 396, 414, 431, 448, 460, 476, 501, 506, 509, 540, 581, 619, 637, 658, 679, 680, 779, 804], "q = (1/2, 1/2, 1/2)": [143, 159, 162, 180, 181, 192, 195, 216, 236, 237, 282, 291, 315, 320, 343, 345, 353, 354, 356, 375, 420, 458, 471, 480, 497, 497, 527, 540, 578, 614, 635, 677, 704, 715, 744, 761]}, "dispersion_cm-1": {"(ζ, 0, 0)": {"ζ = 0": [0, 0, 0, 120, 166, 184, 198, 198, 243, 273, 281, 286, 298, 326, 327, 344, 360, 392, 408, 428, 431, 451, 452, 464, 472, 497, 536, 555, 591, 594, 622, 659, 690, 697, 782, 826], "ζ = 1/2*": [88, 119, 152, 174, 175, 182, 193, 193, 247, 255, 270, 286, 296, 313, 316, 337, 368, 386, 386, 418, 432, 449, 471, 476, 490, 493, 514, 562, 572, 600, 610, 655, 685, 708, 769, 836], "ζ = 1": [91, 101, 109, 130, 151, 190, 204, 205, 232, 250, 265, 283, 301, 304, 306, 347, 362, 379, 396, 432, 450, 456, 458, 479, 480, 503, 515, 517, 538, 558, 606, 676, 686, 709, 731, 799]}, "(0, ζ, 0)": {"ζ = 0": [0, 0, 0, 120, 166, 184, 198, 198, 273, 279, 281, 298, 303, 326, 327, 360, 361, 392, 408, 428, 431, 444, 452, 472, 481, 497, 509, 536, 555, 594, 659, 679, 686, 690, 697, 782], "ζ = 1/2*": [47, 81, 149, 150, 162, 165, 182, 197, 244, 261, 277, 283, 299, 305, 314, 350, 372, 375, 405, 430, 433, 454, 465, 468, 486, 507, 512, 518, 535, 616, 632, 677, 678, 681, 722, 790], "ζ = 1": [91, 101, 109, 130, 151, 190, 204, 205, 232, 250, 265, 283, 301, 304, 306, 347, 362, 379, 396, 432, 450, 456, 458, 479, 480, 503, 515, 517, 538, 558, 606, 676, 686, 709, 731, 799]}, "(0, 0, ζ)": {"ζ = 0": [0, 0, 0, 120, 166, 184, 198, 201, 243, 273, 281, 286, 298, 303, 326, 327, 376, 408, 428, 431, 444, 452, 464, 466, 497, 509, 536, 555, 591, 592, 641, 659, 679, 690, 708, 782], "ζ = 1/4*": [52, 73, 123, 141, 152, 169, 227, 238, 245, 245, 248, 286, 290, 323, 339, 344, 351, 403, 404, 411, 435, 455, 468, 480, 486, 514, 519, 559, 588, 611, 648, 659, 678, 701, 716, 774], "ζ = 1/2": [87, 119, 124, 155, 178, 204, 207, 233, 242, 257, 260, 272, 291, 315, 332, 349, 372, 372, 392, 392, 418, 460, 469, 476, 500, 505, 518, 564, 583, 620, 652, 664, 677, 711, 727, 762]}}, "density_of_states": {"bin_width_cm-1": 50, "percent_of_modes": [0, 1, 6, 11, 8, 9, 9, 8, 7, 11, 6, 5, 4, 6, 4, 3, 1]}, "mean_frequency_cm-1": 401, "mean_frequency_by_element_cm-1": {"Mn": 320, "Sc": 286, "Te": 252, "O": 458}, "debye_temperature_of_the_mean_frequency_K": 769, "widest_gap_cm-1": 0, "zero_point_energy_meV_per_atom": 74.5, "vibrational_free_energy_meV_per_atom": {"50 K": 74, "100 K": 74, "200 K": 67, "298 K": 55, "600 K": -19, "1000 K": -172}, "vibrational_entropy_J_per_K_mol_atoms": {"50 K": 0.5, "100 K": 2.8, "200 K": 9.4, "298 K": 15.7, "600 K": 30.3, "1000 K": 42.3}, "isochoric_heat_capacity_J_per_K_mol_atoms": {"50 K": 1.4, "100 K": 5.8, "200 K": 13.6, "298 K": 18.1, "600 K": 22.8, "1000 K": 24.1}, "isochoric_specific_heat_at_298_K_J_per_g_K": 0.543, "mean_on_site_force_constant_N_per_m": {"Mn": 392, "Sc": 263, "Te": 682, "O": 229}, "rms_displacement_along_one_axis_at_298_K_Å": {"Mn": 0.055, "Sc": 0.064, "Te": 0.051, "O": 0.074}, "rms_displacement_along_one_axis_at_0_K_Å": {"Mn": 0.035, "Sc": 0.04, "Te": 0.027, "O": 0.054}, "rms_displacement_by_axis_at_298_K_Å": {"Mn": {"a": 0.053, "b": 0.06, "c": 0.051}, "Sc": {"a": 0.066, "b": 0.073, "c": 0.053}, "Te": {"a": 0.05, "b": 0.056, "c": 0.046}, "O": {"a": 0.075, "b": 0.081, "c": 0.065}}}, "structure": {"cell": {"a": 6.496, "b": 6.805, "c": 6.109}, "sites": [["Mn", "2a", 0, 0, 0], ["Sc", "4l", 0, 0.5, 0.2407], ["Te", "2d", 0, 0, 0.5], ["O", "4g", 0.2872, 0, 0], ["O", "4h", 0.2918, 0, 0.5], ["O", "8n", 0, 0.1818, 0.2528]], "relaxed_in": "r²SCAN+U (U = 1.7 eV on Mn)", "starting_structure": "a calculated one from the Alexandria database"}, "ground_state": {"method": "r²SCAN+U", "program": "dft", "energy_above_hull_meV_per_atom": 66, "magnetic_order": "antiferromagnetic"}, "notes_on_the_results": {"notes": ["The zone's boundary is listed only where a wave doubles the cell. The softest mode there has 51% of its kinetic energy on Te, 31% on Sc and 17% on O, and moves the atoms mostly along b.", "The spectrum has no gap wider than 6 cm⁻¹.", "The forces are those of its calculated antiferromagnetic order at 0 K."]}, "run_times": {"this_property": ["r²SCAN+U single point, 102 runs (spin-polarised): from 17 s (24 atoms, 96 k-points) to 1.8 min (48 atoms, 48 k-points) on 16 vCPUs (AMD EPYC), summing to 92 min.", "PBEsol+U single point (24 atoms, 36 k-points, spin-polarised): 19 s on 4 vCPUs (AMD EPYC).", "PBEsol+U single point, 2 runs (24 atoms, spin-polarised): 17 s (144 k-points) and 23 s (192 k-points) on 16 vCPUs (AMD EPYC).", "PBEsol+U relaxation (24 atoms, 72 k-points, spin-polarised, 6 steps): 20 s on 16 vCPUs (AMD EPYC).", "PBEsol+U single point with band energies, 3 runs (24 atoms, 144 k-points, spin-polarised): from 21 s (bands at 36 k-points) to 38 s (bands at 161 k-points) on 16 vCPUs (AMD EPYC), summing to 81 s.", "PBEsol+U DFPT permittivity and Born charges with their ground state (24 atoms, 105 k-points, further k-points of its own for the field's response, spin-polarised): 2.2 min on 16 vCPUs (AMD EPYC).", "phonopy, phonon spectrum and thermal properties from given force constants (12 atoms): 4 s on 4 vCPUs (AMD EPYC).", "phonopy, phonon density of states from given force constants (12 atoms): 3 s on 4 vCPUs (AMD EPYC).", "phonopy, phonon dispersion from given force constants (12 atoms): 1 s on 4 vCPUs (AMD EPYC).", "Together these used 26 vCPU-hours."]}}